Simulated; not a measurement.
{"title": "A matched pair for the selective deposition of Mo: Mo(MeCp)(CO)₂(NO), with no inhibitor, on oxidised TiN and on SiO₂", "precursor": "Mo(MeCp)(CO)₂(NO) [dicarbonyl(methylcyclopentadienyl)(nitrosyl)molybdenum]", "co-reactant": "H₂ [hydrogen]", "series": ["Selective deposition: Mo(MeCp)(CO)₂(NO) [dicarbonyl(methylcyclopentadienyl)(nitrosyl)molybdenum], with no inhibitor, on two surfaces. The first is each member in turn, and the second is amorphous SiO₂ with 4.1 OH per nm²", "Selective deposition: each precursor, with no inhibitor, on two surfaces. The first is TiN(111), with a full layer of O in the places of the next N, and H on one O in three, and the second is amorphous SiO₂ with 4.1 OH per nm²"], "method": "Plane-wave PAW DFT, on periodic slabs. Learned potentials quenched any glass and proposed the poses and paths, and r²SCAN+rVV10 refined the lowest, so it gives the structures, bond lengths and charges. The other functionals' energies are single points on those structures, with hybrids only where the slab has a gap. A lower pose or path may exist, and only a few sorts of first reaction were searched.", "known_errors": "Such calculations failed our test of whether they predict a measured selectivity. A kinetic rule, which we fixed beforehand, turned their energies into a call of growth on one surface, on the other, or with no selectivity. It was right for 22 of 50 published cases (44%), where always saying “no selectivity” is right for 25. Of the 25 selective cases it got 6 and had 3 backwards, and it called 9 of the other 25 selective. Where all the functionals agreed it was right for 19 of 38. On 24 further cases it got 11, as does that same guess. This tests the slabs, the energies and that rule together, and says nothing of any one energy's accuracy. The simpler comparisons of rates that are given here weren't tested themselves, and neither they nor the methods' agreement should be read as a forecast of whether or where a film grows. Each surface is one small, ideal patch, which is taken to stay as it is. A rate is that of the most reactive site that was found, however scarce, so a face with few such sites can seem as reactive as one with many. Steps, grain boundaries, dirt, later reactions, the precursor's decomposition in the gas and the growth of nuclei are left out, so a ratio of first steps' rates isn't a film's selectivity. This method's transition states missed our check against measurements: r²SCAN+rVV10 put 18 of 19, mostly of small molecules on silicon and metals, lower against the gas than experiments do, and was off by 0.38 eV on average (76% of their mean size, or 3.7 decades in a rate at 250 °C), and rev-vdW-DF2 by 0.30 eV (59%). A second check judged r²SCAN+rVV10's mean errors by pass marks that we fixed beforehand. Its measurements are mostly of small molecules, and its desorptions mostly of weakly bound ones, near 200 K. The 55 free-energy barriers to desorption from metals were 22% off, mostly too high, which passes, but is no better than guessing one value for all (rev-vdW-DF2 was 30% off, mostly too low, and misses). Without Au and Ag r²SCAN+rVV10's error is 32%, which would miss. The 31 on bare oxides and graphite were 18% off, which passes (rev-vdW-DF2 was 29% off, and misses). The 20 prefactors of desorption were 1.5 decades off, mostly too high, which only just passes, but is no better than guessing one value for all. The 16 free-energy barriers to a first reaction on metals were 26% off, mostly too low, which misses (rev-vdW-DF2 was 26% off, mostly too low, and misses). The 14 free-energy barriers to a layer's decomposition on metals were 51% off, mostly too high, which misses, and is no better than guessing one value for all (rev-vdW-DF2 was 50% off, and misses). The worst was four times too high, in a perfect layer that left its fragments no free site, and 3 more layers gave no value. The 10 chances that a precursor reacts at a collision were 4.2 decades off, too high in 8, which misses, and is no better than guessing one value for all (rev-vdW-DF2 was 4.0 decades off, too high in 8, and misses). About half of those references are our estimates from the dose that saturates a face, whereas the calculation is for its best site. The 12 chances that H₂ or CH₄ reacts at a collision with a metal were 1.6 decades off, too high in 12, which passes (rev-vdW-DF2 was 1.0 decades off, too high in 10, and passes). The 43 full layers' densities were 27% off, which misses. On metals the outcome was right for 42 of 43 molecules that react on heating, and 18 of 27 that leave whole, which misses. Another 5 of its slowest cases hadn't ended. No rate was checked for a precursor of Mo, Ru or Hf, on a native oxide, or for any precursor on a layer. Our oxidised TiN ends in a closed, ordered layer, in which each O is bonded to three Ti, with no terminal OH or open Ti. In r²SCAN+rVV10 at 250 °C, eight inhibitors reacted 3 to 26 decades more slowly on it than on our amorphous TiO₂, so a real, disordered oxide on TiN may be far more reactive. The SiO₂ slab isn't in its lowest form. The values here count from the slab as it was prepared, unless they say otherwise.", "definitions": "Energies are electronic ones, in eV, with no zero-point term. A binding energy, a top and a reaction energy count from the surface and the molecule apart, and are negative where they lie lower. A reaction's top is its highest saddle, or what stands in for one, and its products may lie higher still. Its barrier is that top above the whole molecule's bound state, as it's given. No barrier was searched between that state and the gas or a path's start, so the desorption barrier is taken as the binding's size. A reaction's values are those of the site where its path was followed, and its product may lie lower at another. A table of the fastest reaction's rates takes each method's own fastest at each temperature. A star marks what is bound to the surface, and ·H a molecule or ligand that has taken up a hydrogen.", "rates": {"about": "Rates are by transition-state theory, from each named method's energies on r²SCAN+rVV10's structures, with a value for each temperature. The spread is the range of the methods' logarithms. rev-vdW-DF2 and optB88-vdW are close kin, so their agreement shows little. Gases are ideal, with their translation, rigid rotation, symmetry number and spin. Calculated vibrations are r²SCAN+rVV10's harmonic ones, of the whole molecule and of the surface's light atoms that it engages. A small imaginary one counts as real, and any under 50 cm⁻¹ is raised to that. Estimated vibrations come from a rule of ours, which turns a gas's rigid motions into soft vibrations and is fitted to calculated ones, so their prefactors are only typical ones. On 919 calculated states, most of them outside that fit, it misses the free energy's thermal part by 12% on average (about 13-fold in a rate at 280 °C), and by far more with bulky ligands, so it's shifted to match a like calculated state where there is one. Where H₂ meets a precursor's fragment, the estimate for a top or an added product is instead the median of the like calculated ones, which misses those by 7% on average. Every site is taken to cover 0.2 nm², to match the calculated one, to ignore its neighbours and to trap each molecule that strikes it while it's empty. Desorption follows from that by detailed balance. “At once” marks a constant over kT/h, about 10¹³ s⁻¹, where this theory fails and no spread is given. A reaction's rate is how fast an unreacted site is converted for good, if that were its only reaction. A product can fall back until its by-product leaves, or until a further step uses it up, which is assumed to take a second. Only the time that a site spends unreacted is counted, so a rate can exceed that step's. The rate includes the wait for a molecule, so it can't exceed the collisions, and methods that all reach that limit may still differ on the barrier. Tunnelling, other conformers and a weakly bound molecule's free gliding are left out, so the spread isn't the whole error. These are single steps on an ideal face, and not rates of growth.", "celsius": [150, 250, 350], "pressures_Pa": {"precursor": 10, "co-reactant": 100}}, "surfaces": {"oxidised TiN": {"is": "TiN(111), with a full layer of O in the places of the next N, and H on one O in three", "note": "The full, ordered layer is an idealised ending.", "work_function_eV": {"r²SCAN+rVV10": 3.53}}, "SiO₂": {"is": "amorphous SiO₂ with 4.1 OH per nm²", "note": "This is one patch of 1.5 nm² of one glass, whose sites differ from each other and from other patches'. It has strained small rings, and hollows about 5 Å deep.", "slab's_band_edges_from_the_vacuum_eV": {"r²SCAN+rVV10": {"highest_filled": -8.15, "lowest_empty": -1.93}, "HSE06-D3(BJ)": {"highest_filled": -9.09, "lowest_empty": -1.75}}}}, "precursor_on_the_clean_surfaces": {"oxidised TiN": {"cell": "0.93 nm², 112 atoms before the gas, 3×3 k-points and 540 eV", "whole_molecule": {"held_by": "2 hydrogen bonds between its O and the face's H", "shortest_distances_Å": {"its O to the face's H": 1.86}, "bader_charge_of_the_bound_molecule_e": 0.02, "binding_energy_eV": {"r²SCAN+rVV10": -0.92, "rev-vdW-DF2": -0.8, "optB88-vdW": -1.03, "spread": "0.23 eV (25%)"}, "vibrations": "calculated", "desorption": {"log10_prefactor_per_second_at_250_C": 18.1, "log10_rate_constant_per_second": {"r²SCAN+rVV10": [8.4, 10.3, 11.5], "rev-vdW-DF2": [9.8, 11.4, 12.5], "optB88-vdW": [7.2, 9.3, 10.7], "spread": [2.6, 2.1, 1.8]}}}, "fastest_reaction_by_r²SCAN+rVV10_at_250_C": {"equation": "O–H* + Mo(MeCp)(CO)₂(NO) → O–Mo(CO)₂(NO)* + MeCpH", "sort": "exchange of its MeCp with the face's O–H", "lengths_at_its_top_Å": {"O–H, parting": 2.43, "H–C, forming": 1.09, "Mo–O, forming": 2.69}, "barrier_eV": {"r²SCAN+rVV10": 1.46, "rev-vdW-DF2": 1.5, "optB88-vdW": 1.37, "spread": "0.13 eV (9%)"}, "top_eV": {"r²SCAN+rVV10": 0.54, "rev-vdW-DF2": 0.69, "optB88-vdW": 0.35, "spread": "0.34 eV (63%)"}, "reaction_energy_with_the_by_product_in_the_gas_eV": {"r²SCAN+rVV10": -0.25, "rev-vdW-DF2": -0.17, "optB88-vdW": -0.38, "spread": "0.21 eV (84%)"}, "desorption_barrier_of_the_by_product_eV": "The products lie under 0.1 eV higher apart than where the path ended, which may be a strained state.", "vibrations": "calculated", "log10_prefactor_per_second_at_250_C": 12.3}, "log10_rate_of_the_fastest_reaction_per_site_per_second": {"r²SCAN+rVV10": [-8.9, -7.5, -6.6], "rev-vdW-DF2": [-10.7, -9.0, -7.9], "optB88-vdW": [-6.6, -5.7, -5.1], "spread": [4.1, 3.3, 2.8]}, "other_reactions": [{"equation": "Mo(MeCp)(CO)₂(NO) → Mo(MeCp)(CO)(NO)* + CO", "r²SCAN+rVV10": {"top_eV": 0.84, "reaction_energy_with_the_by_product_in_the_gas_eV": 0.6, "the_same_with_the_product_settled_to_a_lower_form_which_the_rates_do_not_use_eV": 0.49}}]}, "SiO₂": {"cell": "1.45 nm², 101 atoms before the gas, 1×1 k-points and 540 eV", "doubts": ["Some of these results are doubtful; see the notes after them."], "whole_molecule": {"held_by": "2 hydrogen bonds between its O and the face's H", "shortest_distances_Å": {"its O to the face's H": 1.76}, "its_most_stretched_bond": "N–O, by 3%", "bader_charge_of_the_bound_molecule_e": 0.03, "binding_energy_eV": {"r²SCAN+rVV10": -1.17, "rev-vdW-DF2": -1.04, "optB88-vdW": -1.4, "HSE06-D3(BJ)": -1.32, "ωB97M-V": -1.34, "spread": "0.36 eV (31%)"}, "vibrations": "calculated", "desorption": {"log10_prefactor_per_second_at_250_C": 19.3, "log10_rate_constant_per_second": {"r²SCAN+rVV10": [6.5, 9.0, 10.6], "rev-vdW-DF2": [8.1, 10.2, 11.7], "optB88-vdW": [3.7, 6.7, 8.7], "HSE06-D3(BJ)": [4.7, 7.5, 9.4], "ωB97M-V": [4.5, 7.3, 9.2], "spread": [4.4, 3.5, 3.0]}}}, "fastest_reaction_by_r²SCAN+rVV10_at_250_C": {"equation": "O–H* + Mo(MeCp)(CO)₂(NO) → O–Mo(CO)₂(NO)* + MeCpH", "sort": "exchange of its MeCp with the face's O–H", "lengths_at_its_top_Å": {"O–H, parting": 0.98, "H–C, forming": 1.93, "Mo–O, forming": 2.52}, "barrier_eV": {"r²SCAN+rVV10": 1.79, "rev-vdW-DF2": 1.82, "optB88-vdW": 1.83, "HSE06-D3(BJ)": 1.87, "ωB97M-V": 2.08, "spread": "0.29 eV (16%)"}, "top_eV": {"r²SCAN+rVV10": 0.62, "rev-vdW-DF2": 0.78, "optB88-vdW": 0.43, "HSE06-D3(BJ)": 0.54, "ωB97M-V": 0.74, "spread": "0.35 eV (56%)"}, "reaction_energy_with_the_by_product_in_the_gas_eV": {"r²SCAN+rVV10": 0.56, "rev-vdW-DF2": 0.67, "optB88-vdW": 0.36, "HSE06-D3(BJ)": 0.55, "ωB97M-V": 0.63, "spread": "0.31 eV (55%)"}, "desorption_barrier_of_the_by_product_eV": {"r²SCAN+rVV10": 1.0, "rev-vdW-DF2": 0.9, "optB88-vdW": 1.02, "HSE06-D3(BJ)": 0.94, "ωB97M-V": 1.04, "spread": "0.14 eV (14%)"}, "vibrations": "calculated", "log10_prefactor_per_second_at_250_C": 14.2}, "log10_rate_of_the_fastest_reaction_per_site_per_second": {"r²SCAN+rVV10": [-9.2, -7.7, -6.6], "rev-vdW-DF2": [-11.1, -9.2, -7.9], "optB88-vdW": [-7.5, -5.8, -5.0], "HSE06-D3(BJ)": [-8.4, -6.9, -6.0], "ωB97M-V": [-8.6, -7.2, -6.3], "spread": [3.6, 3.4, 2.9]}, "other_reactions": [{"equation": "Mo(MeCp)(CO)₂(NO) → Mo(MeCp)(CO)(NO)* + CO", "doubts": ["Some of these results are doubtful; see the notes after them."], "r²SCAN+rVV10": {"top_eV": 0.8, "reaction_energy_with_the_by_product_in_the_gas_eV": 0.7}, "notes_on_the_results": {"doubts": ["Another proposed path, which might be lower, came to nothing in DFT."]}}], "notes_on_the_results": {"doubts": ["D3's coefficients for Mo switch near these structures, by a step of about 0.09 eV for each such atom, so HSE06-D3(BJ)'s values are less sure."]}}}, "co_reactant_on_the_clean_surface": {"oxidised TiN": {"cell": "0.93 nm², 112 atoms before the gas, 3×3 k-points and 540 eV", "whole_molecule": {"held_by": "no bond or hydrogen bond, going by distances", "shortest_distances_Å": {"its H to the face's H": 2.23}, "bader_charge_of_the_bound_molecule_e": 0.0, "binding_energy_eV": {"r²SCAN+rVV10": -0.08, "rev-vdW-DF2": -0.08, "optB88-vdW": -0.1, "spread": "0.02 eV"}, "vibrations": "calculated", "desorption": {"log10_prefactor_per_second_at_250_C": 12.7, "log10_rate_constant_per_second": {"r²SCAN+rVV10": [12.8, 12.8, 12.8], "rev-vdW-DF2": [12.8, 12.8, 12.8], "optB88-vdW": [12.6, 12.6, 12.6], "spread": [0.2, 0.2, 0.2]}}}, "fastest_reaction_by_r²SCAN+rVV10_at_250_C": {"equation": "OH* + H₂ → H* + H₂O", "sort": "condensation of its H–H with the face's O–H group", "lengths_at_its_top_Å": {"H–H, parting": 1.14, "H–O, forming": 1.04, "Ti–H, forming": 1.76}, "barrier_eV": {"r²SCAN+rVV10": 2.64, "rev-vdW-DF2": 2.62, "optB88-vdW": 2.71, "spread": "0.09 eV (3%)"}, "top_eV": {"r²SCAN+rVV10": 2.56, "rev-vdW-DF2": 2.54, "optB88-vdW": 2.6, "spread": "0.06 eV (2%)"}, "reaction_energy_with_the_by_product_in_the_gas_eV": {"r²SCAN+rVV10": 1.66, "rev-vdW-DF2": 1.53, "optB88-vdW": 1.62, "spread": "0.13 eV (8%)"}, "desorption_barrier_of_the_by_product_eV": {"r²SCAN+rVV10": 0.65, "rev-vdW-DF2": 0.59, "optB88-vdW": 0.62, "spread": "0.06 eV (9%)"}, "vibrations": "calculated", "log10_prefactor_per_second_at_250_C": 10.5}, "log10_rate_of_the_fastest_reaction_per_site_per_second": {"r²SCAN+rVV10": [-27.7, -21.6, -17.6], "rev-vdW-DF2": [-27.4, -21.4, -17.4], "optB88-vdW": [-28.1, -22.0, -17.9], "spread": [0.7, 0.6, 0.5]}, "other_reactions": [{"equation": "H₂ → H* + H*", "r²SCAN+rVV10": {"top_eV": 2.7, "reaction_energy_eV": 1.2}}]}}, "co_reactant_on_what_the_precursor_leaves_at_250_C": {"oxidised TiN": {"the_fragment": "It's the product of O–H* + Mo(MeCp)(CO)₂(NO) → O–Mo(CO)₂(NO)* + MeCpH. The fragment is taken as given. By r²SCAN+rVV10 at 250 °C and 10 Pa it forms at 10^-7.5 s⁻¹ for each site. An atom that is called the face's may be the fragment's.", "cell": "0.93 nm², 118 atoms before the gas, 3×3 k-points and 540 eV", "whole_molecule": {"held_by": "no bond or hydrogen bond, going by distances", "shortest_distances_Å": {"its H to the face's H": 2.13}, "bader_charge_of_the_bound_molecule_e": 0.01, "binding_energy_eV": {"r²SCAN+rVV10": -0.11, "rev-vdW-DF2": -0.11, "optB88-vdW": -0.13, "spread": "0.02 eV (18%)"}, "vibrations": "calculated", "desorption": {"log10_prefactor_per_second_at_250_C": 12.9, "log10_rate_constant_per_second": {"r²SCAN+rVV10": [12.7, 12.8, 12.8], "rev-vdW-DF2": [12.7, 12.8, 12.8], "optB88-vdW": [12.4, 12.5, 12.6], "spread": [0.3, 0.3, 0.2]}}}, "fastest_reaction_by_r²SCAN+rVV10_at_250_C": {"equation": "Mo(CO)₂(NO)* + H₂ → Mo(CO)(NO)(H₂)* + CO", "doubts": ["Some of these results are doubtful; see the notes after them."], "sort": "displacement of the fragment's CO", "lengths_at_its_top_Å": {"Mo–C, parting": 2.77, "Mo–H, forming": 1.83}, "barrier_eV": {"r²SCAN+rVV10": 1.53, "rev-vdW-DF2": 1.6, "optB88-vdW": 1.59, "spread": "0.07 eV (5%)"}, "top_eV": {"r²SCAN+rVV10": 1.42, "rev-vdW-DF2": 1.49, "optB88-vdW": 1.46, "spread": "0.07 eV (5%)"}, "reaction_energy_with_the_by_product_in_the_gas_eV": {"r²SCAN+rVV10": 1.18, "rev-vdW-DF2": 1.23, "optB88-vdW": 1.25, "spread": "0.07 eV (6%)"}, "desorption_barrier_of_the_by_product_eV": {"r²SCAN+rVV10": 0.23, "rev-vdW-DF2": 0.2, "optB88-vdW": 0.27, "spread": "0.07 eV (30%)"}, "vibrations": "calculated", "log10_prefactor_per_second_at_250_C": 10.7, "notes_on_the_results": {"doubts": ["A stretch of its way has no located saddle, and a higher one may lie there."]}}, "log10_rate_of_the_fastest_reaction_per_site_per_second": {"r²SCAN+rVV10": [-14.0, -10.6, -8.3], "rev-vdW-DF2": [-14.9, -11.3, -8.9], "optB88-vdW": [-14.5, -11.0, -8.6], "spread": [0.9, 0.7, 0.6]}}, "SiO₂": {"the_fragment": "It's the product of O–H* + Mo(MeCp)(CO)₂(NO) → O–Mo(CO)₂(NO)* + MeCpH. The fragment is taken as given. By r²SCAN+rVV10 at 250 °C and 10 Pa it forms at 10^-7.7 s⁻¹ for each site. An atom that is called the face's may be the fragment's.", "cell": "1.45 nm², 107 atoms before the gas, 1×1 k-points and 540 eV", "whole_molecule": {"held_by": "no bond or hydrogen bond, going by distances", "shortest_distances_Å": {"its H to the face's Mo": 2.08}, "its_most_stretched_bond": "H–H, by 4%", "bader_charge_of_the_bound_molecule_e": 0.01, "binding_energy_eV": {"r²SCAN+rVV10": -0.31, "rev-vdW-DF2": -0.26, "optB88-vdW": -0.26, "HSE06-D3(BJ)": -0.32, "ωB97M-V": -0.34, "spread": "0.08 eV (26%)"}, "vibrations": "calculated", "desorption": {"log10_prefactor_per_second_at_250_C": 14.9, "log10_rate_constant_per_second": {"r²SCAN+rVV10": [12.5, 12.9, "at once"], "rev-vdW-DF2": ["at once", "at once", "at once"], "optB88-vdW": ["at once", "at once", "at once"], "HSE06-D3(BJ)": [12.4, 12.9, "at once"], "ωB97M-V": [12.1, 12.6, 13.0]}}}, "fastest_reaction_by_r²SCAN+rVV10_at_250_C": {"equation": "Mo(CO)₂(NO)* + H₂ → Mo(CO)(NO)(H₂)* + CO", "doubts": ["Some of these results are doubtful; see the notes after them."], "sort": "displacement of the fragment's CO", "lengths_at_its_top_Å": {"Mo–C, parting": 3.67, "Mo–H, forming": 1.73}, "barrier_eV": {"r²SCAN+rVV10": 1.64, "rev-vdW-DF2": 1.67, "optB88-vdW": 1.64, "HSE06-D3(BJ)": 1.52, "ωB97M-V": 1.22, "spread": "0.45 eV (27%)"}, "top_eV": {"r²SCAN+rVV10": 1.33, "rev-vdW-DF2": 1.42, "optB88-vdW": 1.38, "HSE06-D3(BJ)": 1.2, "ωB97M-V": 0.88, "spread": "0.54 eV (41%)"}, "reaction_energy_with_the_by_product_in_the_gas_eV": {"r²SCAN+rVV10": 1.46, "rev-vdW-DF2": 1.47, "optB88-vdW": 1.54, "HSE06-D3(BJ)": 1.33, "ωB97M-V": 1.03, "spread": "0.51 eV (35%)"}, "desorption_barrier_of_the_by_product_eV": {"r²SCAN+rVV10": 0.33, "rev-vdW-DF2": 0.28, "optB88-vdW": 0.38, "HSE06-D3(BJ)": 0.2, "ωB97M-V": 0.29, "spread": "0.18 eV (55%)"}, "vibrations": "calculated", "log10_prefactor_per_second_at_250_C": 13.2, "notes_on_the_results": {"doubts": ["Its saddle is very loose, or another motion's."]}}, "log10_rate_of_the_fastest_reaction_per_site_per_second": {"r²SCAN+rVV10": [-12.1, -8.9, -6.8], "rev-vdW-DF2": [-13.1, -9.7, -7.5], "optB88-vdW": [-12.6, -9.4, -7.2], "HSE06-D3(BJ)": [-10.6, -7.7, -5.8], "ωB97M-V": [-6.7, -4.6, -3.2], "spread": [6.4, 5.1, 4.3]}, "other_reactions": [{"equation": "Mo(CO)₂(NO)* + H₂ → MoH(CO)₂(NO)* + H*, with that H on an atom that held the fragment", "r²SCAN+rVV10": {"top_eV": 0.67, "reaction_energy_eV": 0.55}, "notes_on_the_results": {"doubts": ["At 250 °C its product mostly falls back."]}}]}}, "comparison": {"about": "These are calculated steps on ideal slabs, and no forecast of whether or where a film grows, even where the methods agree. A rule that we built on such steps called 22 of 50 published cases of selective deposition rightly (44%), where always saying “no selectivity” gets 25. What follows comes from the same states as the rates above. The precursor's uptake is how often an empty site gains it for at least a second. Where the bound molecule stays that long, every collision is assumed to count, less any that a calculated saddle before that state turns back. Otherwise it's the collisions times the chance of its likeliest reaction that leaves its central atom there. It has a range where a product can fall back or carry that atom off, or where the whole molecule, if it ignored its neighbours, would fill most sites but leaves within a second, as the further step that uses that state up takes a second or no time. Where r²SCAN+rVV10 has a by-product leave within that second, its calculated exit is the further step, and gives no range.", "log10_of_the_precursor's_uptake_on_oxidised TiN_over_that_on_SiO₂": {"r²SCAN+rVV10": [0.3, 0.1, 0.0], "rev-vdW-DF2": [0.4, 0.2, 0.0], "optB88-vdW": ["-10.8 to 0.3", 0.1, -0.1], "spread": [11.2, 0.1, 0.1]}, "at_250_C": "By r²SCAN+rVV10, on oxidised TiN the precursor is taken up by reacting (O–H* + Mo(MeCp)(CO)₂(NO) → O–Mo(CO)₂(NO)* + MeCpH), at about 10^-8 s⁻¹. On oxidised TiN that reaction may have an easier way than the one that is given, so the rate may be too low. On SiO₂ the precursor is taken up by reacting (O–H* + Mo(MeCp)(CO)₂(NO) → O–Mo(CO)₂(NO)* + MeCpH), at about 10^-8 s⁻¹. Its calculated uptake is within tenfold on the two by all 3 methods. It's under 10^-4 s⁻¹ on both by all 3 methods."}, "run_times": {"about": "Measured hours of all the calculations that this pair draws on, most of which other records share. A card is a GPU.", "programs": ["dft", "dft", "PET-MAD-S 1.6.0", "simple-dftd3 1.7"], "r²SCAN+rVV10": {"core_hours": 1305.26}, "rev-vdW-DF2": {"core_hours": 66.45}, "optB88-vdW": {"core_hours": 72.22}, "HSE06-D3(BJ)": {"core_hours": 53.0, "card_hours": 0.01}, "ωB97M-V": {"core_hours": 202.15, "card_hours": 0.01}, "searches, and other runs": {"core_hours": 325.29, "card_hours": 0.11}}}